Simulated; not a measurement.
{"fragment": "I", "formula": "I", "covered_by": "Cl*, 14 in the cell, or 8.8 a nm²", "face": "MnP-type RhSi(011)", "about": "Part of a network of reactions for the thermal atomic layer deposition of RhSi on itself. The slab was cut from the crystal at rev-vdW-DF2's lattice (a = 5.570, b = 3.107, c = 6.393 Å), and is 7.0 Å thick, with its lowest 50% of atoms held and Si outermost. In rev-vdW-DF2 it had the lowest surface energy of 38 endings of 9 low-index faces that aren't polar, each in its smallest cell, at chemical potentials midway between those of the film's equilibria with its two neighbouring solids. In rev-vdW-DF2's tests of this slab with Cl, CO and an adatom, a finer k-mesh than the energies' moved an energy of adsorption by up to 0.02 eV (1.2%), and more held layers by 0.05 eV (3.8%), where the percentages are of those energies' mean size. The film is taken to be this form of the crystal, though it may grow in another, or be amorphous.", "method": "Plane-wave PAW DFT in our DFT code. rev-vdW-DF2 made the structures and vibrations, from starts that learned potentials proposed, and r²SCAN+rVV10, optB88-vdW and RPBE are single points on those structures. optB88-vdW is close kin to rev-vdW-DF2, so their agreement shows little. RPBE has no dispersion, so it binds large fragments too weakly, to the slab and to each other. A star marks what is adsorbed. Energies are electronic, with no zero-point energy unless they say so. PET-MAD ran with D3 dispersion. The slab is Rh48Si48, with its lowest 48 atoms held, in a cell of 1.58 nm² by 22.5 Å, with a dipole correction. Its k-mesh is 2×2 shifted for structures and 2×2 shifted for energies, which are extrapolated from a Gaussian smearing of 0.2 eV. Each energy had a search for lower electronic states. rev-vdW-DF2's also tested for a magnet, and the other methods have spin only where it found one. In a bond or a structure the slab's atoms are marked (s) and the layer's (l), and z is from the slab's highest atom under the layer alone. Atoms count as bonded within 1.22 times the sum of their covalent radii plus 0.1 Å, and hollows of different stacking aren't told apart. Wavenumbers are with the slab held still, so by the reduced mass the stretch of a bond to one of its atoms is too low, by up to about half where that atom is much the lighter. The layer is held still too, so the stretch of a heavy atom's bond to one of its light atoms can be several times too low. The layer's copies are spectators, and whatever the equation names is added to them. Every structure has that same count, which stay whole on the slab but are arranged anew, and its energy is taken against the layer alone, as its own search arranged it, which needn't be the lowest way. What is added can squeeze the spectators into the rest of a small cell, which can cost more than on a wide face at this coverage. Only a metal atom that is added, bare or in a complex, may bond to spectators, and not if one of its ligands is their like. Any other bond to one counts as another species, and so as another step. Whether such a layer would form, or last at a process's temperature, isn't tested here.", "the_layer_alone_in_rev-vdW-DF2": {"copies_by_their_bonds": {"Cl to 1 Si": 8, "Cl to 2 Rh": 6}}, "known_errors": ["Against 9 binding energies of H, O and small molecules on Ru, Rh and Ir, derived from measurements, the mean absolute error was 0.33 eV (29% of the mean size) in rev-vdW-DF2, 0.49 (43%) in r²SCAN+rVV10, 0.33 (29%) in optB88-vdW and 0.29 (25%) in RPBE. In rev-vdW-DF2, all of them were too strong. RPBE's error is mostly that of NH₃ and two alkanes, which it binds too weakly or not at all. In rev-vdW-DF2, 7 differences between them of over 0.2 eV (0.61 on average) were 25% off, and 100% had the right sign. So rev-vdW-DF2 missed our pass mark (0.2 eV and 25%, with differences under 50% off and 85% right in sign). Trends between faces are barely tested. No measured case had a halogen, a precursor or a large ligand, or was on Mo or a compound.", "That check is of clean faces. Among spectators only two values were checked, water's binding among O on Ru and CO's barrier to burning among O on Rh (with 0.44 of a layer, against the measured 0.5), and the mean absolute error was 0.18 eV (20% of the mean size) in rev-vdW-DF2, 0.33 (37%) in r²SCAN+rVV10, 0.18 (21%) in optB88-vdW and 0.27 (30%) in RPBE. These are too few for a pass.", "A lower arrangement may exist. A fragment that is no step's reactant has seldom had such a start.", "Of 161 random states and tops on covered faces, a search twice as long from another seed found one lower by over 0.1 eV for 29 (18%), by 1.12 eV at most, and only a higher one for 25. It found one for 1 of the 2 that had none.", "In 14 random cases with no spin in the narrower cells, VASP's r²SCAN+rVV10 gave the saddles' heights over their two ends within 0.008 eV of this program's on average (1.0% of their mean size), and 0.04 eV at worst."], "search": "The learned potential PET-MAD relaxed 64 starts, and then 32 changes to the lowest. Some were set aside, as it bonded to a spectator (4 starts). Another learned potential relaxed the lowest again. DFT relaxed 2 of the proposed structures.", "reaction": "I(g) → I*", "its_energy_eV": {"covered": {"rev-vdW-DF2": -2.12, "r²SCAN+rVV10": -2.13, "optB88-vdW": -2.03, "RPBE": -0.99, "range": "1.14 eV, 63% of their mean size (0.10 eV without RPBE)", "signs": "agree"}, "clean": {"rev-vdW-DF2": -2.57, "r²SCAN+rVV10": -2.59, "optB88-vdW": -2.54, "RPBE": -1.91}}, "rise_from_the_clean_face_eV": {"rev-vdW-DF2": 0.45, "r²SCAN+rVV10": 0.46, "optB88-vdW": 0.51, "RPBE": 0.92, "range": "0.47 eV, 80% of their mean size (0.06 eV without RPBE)", "signs": "agree"}, "in_rev-vdW-DF2": {"bonded": "I to 2 Rh", "bonded_on_the_clean_face": "I to 2 Rh and 1 Si", "bonds_to_the_slab_Å": {"I1–Rh(s)": [2.67, 2.71]}, "bader_charge_e": 0.03, "work_function_eV": {"the_layer_alone": 6.07, "with_it": 5.95}, "wavenumbers_cm-1": "74 109 137", "to_the_nearest_spectators_Å": ["I1–Cl(l) 3.33", "I1–Cl(l) 3.48", "I1–Cl(l) 3.60"], "structure_Å": "I1 0.00 0.00 1.34; Rh(s) 1.28 -0.41 -1.01; Rh(s) -1.40 0.63 -0.85; Cl(l) 1.28 -2.99 2.07; Cl(l) -1.43 3.09 2.05; Cl(l) 1.69 3.16 1.03"}, "run_times": ["a search for a fragment's layers with the learned potential PET-MAD (116 atoms): 2,883 s on 16 vCPUs (AMD EPYC).", "anneals by molecular dynamics, and relaxations with a learned potential, and not DFT (110 atoms): 41 s on one shared H100.", "relaxations with a learned potential, and not DFT, 2 runs (110 to 111 atoms): 1 s each on one shared H100.", "rev-vdW-DF2 relaxation of a slab in our DFT code, 6 runs (110 to 111 atoms): 95 to 456 s each on 16 vCPUs (AMD EPYC, Intel Xeon).", "rev-vdW-DF2 single point on a slab in our DFT code, with a search for lower electronic states, 3 runs (110 to 111 atoms): 50 to 386 s each on 16 vCPUs (AMD EPYC).", "a search for a fragment's poses with the learned potential PET-MAD (97 atoms): 82 s on 16 vCPUs (Intel Xeon).", "a search for a fragment's poses among spectators with the learned potential PET-MAD (111 atoms): 442 s on 16 vCPUs (Intel Xeon).", "r²SCAN+rVV10 single point on a slab in our DFT code, with a search for lower electronic states, 2 runs (110 to 111 atoms): 178 to 313 s each on 16 vCPUs (AMD EPYC, Intel Xeon).", "optB88-vdW single point on a slab in our DFT code, with a search for lower electronic states, 2 runs (110 to 111 atoms): 42 to 62 s each on 16 vCPUs (AMD EPYC).", "RPBE single point on a slab in our DFT code, with a search for lower electronic states, 2 runs (110 to 111 atoms): 32 to 61 s each on 16 vCPUs (AMD EPYC, Intel Xeon).", "rev-vdW-DF2 force constants of an adsorbate by finite differences in our DFT code (111 atoms): 169 s on 16 vCPUs (Intel Xeon)."]}